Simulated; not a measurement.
{"series": "Permittivity and gap: perovskite AZrO₃, as a (111) film at +2% biaxial strain", "what_changes": "A", "about": "These values are gathered from the members' own records, and the series may have further members that aren't given here. A pair of members is compared in the methods that have both. The methods disagree on it if two put it in opposite orders, each by more than any stated margin, and it's otherwise too close to tell if one is within that margin. Signs are counted likewise. A percentage is null where the mean size is within the margin. Agreement between methods doesn't show that they're right.", "quantities": [{"quantity": "1000 over the static permittivity normal to the film", "methods_and_checks": ["DFT in VASP at 0 K, in small ordered cells, from structures that the learned potential PET-MAD proposed. Each functional has its own relaxations. A ferroelectric cell's permittivity is that of one frozen domain. So a dopant or strain that makes it more polar can lower it here, and yet raise it at room temperature, by bringing the Curie point nearer. No such permittivity has a check against measurements. Of the checks against measurements that bear on such cells, r²SCAN+rVV10 passed 2 and missed 1, as the members' records say."], "members": [{"member": "Ba", "r²SCAN+rVV10": 20.1, "PBEsol": 16.0, "LDA": 18.3}, {"member": "Ca", "r²SCAN+rVV10": 24.4, "PBEsol": 21.1, "LDA": 23.4}, {"member": "Sr", "r²SCAN+rVV10": 28.4, "PBEsol": 25.8, "LDA": 29.5}], "agreement": {"margin": 0.4, "all methods": {"on_each_member's_sign": {"agree": 3, "disagree": 0}, "on_each_pair's_order": {"agree": 3, "disagree": 0}}, "PBEsol against r²SCAN+rVV10": {"on_each_member's_sign": {"agree": 3, "disagree": 0}, "on_each_pair's_order": {"agree": 3, "disagree": 0}, "mean_difference": -3.33, "mean_absolute_difference_as_percent_of_the_mean_size": 13.7, "mean_absolute_difference_in_changes_between_members_as_percent_of_their_mean_size": 18.1}, "LDA against r²SCAN+rVV10": {"on_each_member's_sign": {"agree": 3, "disagree": 0}, "on_each_pair's_order": {"agree": 3, "disagree": 0}, "mean_difference": -0.567, "mean_absolute_difference_as_percent_of_the_mean_size": 5.3, "mean_absolute_difference_in_changes_between_members_as_percent_of_their_mean_size": 34.9}}}, {"quantity": "1000 over the mean static permittivity", "methods_and_checks": ["DFT in VASP at 0 K, in small ordered cells, from structures that the learned potential PET-MAD proposed. Each functional has its own relaxations. A ferroelectric cell's permittivity is that of one frozen domain. So a dopant or strain that makes it more polar can lower it here, and yet raise it at room temperature, by bringing the Curie point nearer. No such permittivity has a check against measurements. Of the checks against measurements that bear on such cells, r²SCAN+rVV10 passed 2 and missed 1, as the members' records say."], "members": [{"member": "Ba", "r²SCAN+rVV10": 16.0, "PBEsol": 13.9, "LDA": 17.5}, {"member": "Ca", "r²SCAN+rVV10": 23.6, "PBEsol": 21.0, "LDA": 23.8}, {"member": "Sr", "r²SCAN+rVV10": 25.2, "PBEsol": 22.9, "LDA": 26.8}], "agreement": {"margin": 0.4, "all methods": {"on_each_member's_sign": {"agree": 3, "disagree": 0}, "on_each_pair's_order": {"agree": 3, "disagree": 0}}, "PBEsol against r²SCAN+rVV10": {"on_each_member's_sign": {"agree": 3, "disagree": 0}, "on_each_pair's_order": {"agree": 3, "disagree": 0}, "mean_difference": -2.33, "mean_absolute_difference_as_percent_of_the_mean_size": 10.8, "mean_absolute_difference_in_changes_between_members_as_percent_of_their_mean_size": 5.4}, "LDA against r²SCAN+rVV10": {"on_each_member's_sign": {"agree": 3, "disagree": 0}, "on_each_pair's_order": {"agree": 3, "disagree": 0}, "mean_difference": 1.1, "mean_absolute_difference_as_percent_of_the_mean_size": 5.1, "mean_absolute_difference_in_changes_between_members_as_percent_of_their_mean_size": 15.2}}}, {"quantity": "the permittivity between fields of ±1 MV/cm normal to the film", "methods_and_checks": ["DFT in VASP at 0 K, in small ordered cells, from structures that the learned potential PET-MAD proposed. Each functional has its own relaxations. For such cells it has no check against measurements."], "members": [{"member": "Ba", "r²SCAN+rVV10": 49.5, "PBEsol": 61.9, "LDA": 53.8}, {"member": "Ca", "r²SCAN+rVV10": 40.7, "PBEsol": 47.0, "LDA": 42.5}, {"member": "Sr", "r²SCAN+rVV10": 35.0, "PBEsol": 38.8, "LDA": 34.0}], "agreement": {"margin": 1.5, "all methods": {"on_each_member's_sign": {"agree": 3, "disagree": 0}, "on_each_pair's_order": {"agree": 3, "disagree": 0}}, "PBEsol against r²SCAN+rVV10": {"on_each_member's_sign": {"agree": 3, "disagree": 0}, "on_each_pair's_order": {"agree": 3, "disagree": 0}, "mean_difference": 7.5, "mean_absolute_difference_as_percent_of_the_mean_size": 18.0, "mean_absolute_difference_in_changes_between_members_as_percent_of_their_mean_size": 59.3}, "LDA against r²SCAN+rVV10": {"on_each_member's_sign": {"agree": 3, "disagree": 0}, "on_each_pair's_order": {"agree": 3, "disagree": 0}, "mean_difference": 1.7, "mean_absolute_difference_as_percent_of_the_mean_size": 5.7, "mean_absolute_difference_in_changes_between_members_as_percent_of_their_mean_size": 36.6}}}, {"quantity": "the gap, in eV", "methods_and_checks": ["DFT in VASP at 0 K, in small ordered cells, from structures that the learned potential PET-MAD proposed. Each functional has its own relaxations, but for the hybrids and any G₀W₀, which are on the r²SCAN+rVV10 structures. Of the checks against measurements that bear on such cells, HSE06 passed 1 and missed none, as the members' records say."], "members": [{"member": "Ba", "r²SCAN+rVV10": 3.47, "PBEsol": 3.03, "LDA": 3.08, "HSE06": 4.47, "dielectric-dependent hybrid": 4.78}, {"member": "Ca", "r²SCAN+rVV10": 4.53, "PBEsol": 3.98, "LDA": 4.01, "HSE06": 5.63, "dielectric-dependent hybrid": 6.03}, {"member": "Sr", "r²SCAN+rVV10": 4.15, "PBEsol": 3.62, "LDA": 3.68, "HSE06": 5.21, "dielectric-dependent hybrid": 5.63}], "agreement": {"margin": 0.02, "all methods": {"on_each_member's_sign": {"agree": 3, "disagree": 0}, "on_each_pair's_order": {"agree": 3, "disagree": 0}}, "PBEsol against r²SCAN+rVV10": {"on_each_member's_sign": {"agree": 3, "disagree": 0}, "on_each_pair's_order": {"agree": 3, "disagree": 0}, "mean_difference": -0.507, "mean_absolute_difference_as_percent_of_the_mean_size": 12.5, "mean_absolute_difference_in_changes_between_members_as_percent_of_their_mean_size": 10.4}, "LDA against r²SCAN+rVV10": {"on_each_member's_sign": {"agree": 3, "disagree": 0}, "on_each_pair's_order": {"agree": 3, "disagree": 0}, "mean_difference": -0.46, "mean_absolute_difference_as_percent_of_the_mean_size": 11.4, "mean_absolute_difference_in_changes_between_members_as_percent_of_their_mean_size": 12.3}, "HSE06 against r²SCAN+rVV10": {"on_each_member's_sign": {"agree": 3, "disagree": 0}, "on_each_pair's_order": {"agree": 3, "disagree": 0}, "mean_difference": 1.05, "mean_absolute_difference_as_percent_of_the_mean_size": 26.0, "mean_absolute_difference_in_changes_between_members_as_percent_of_their_mean_size": 9.4}, "dielectric-dependent hybrid against r²SCAN+rVV10": {"on_each_member's_sign": {"agree": 3, "disagree": 0}, "on_each_pair's_order": {"agree": 3, "disagree": 0}, "mean_difference": 1.43, "mean_absolute_difference_as_percent_of_the_mean_size": 35.3, "mean_absolute_difference_in_changes_between_members_as_percent_of_their_mean_size": 17.9}}}]}